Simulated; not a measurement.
{"formula": "BaLaCuSe3", "space_group": "Pnma", "property": "large polarons", "method": {"name": "r²SCAN+rVV10, by Fröhlich's model and Feynman's solution of it, from the band masses, the Born charges and the vibrations at Γ, with the response to a field in r²SCAN", "program": "dft", "known_error": "In our tests on six simple semiconductors and halides, the electrons' coupling lay within 20% of the value that follows from measurements in five (listed by Devreese, arXiv:cond-mat/0004497) and was half of it in CuCl (whose measured phonon we took from memory), and holes, edges of d or f bands and compounds of Pb, Bi or Po weren't tested."}, "notes": ["Spin–orbit coupling is left out. Where an edge is made of the levels of Se, other than s levels, it can change that carrier's mass severalfold, and the other values change with the mass.", "Masses are in electron masses, at the polar phonons' energy from each band edge, and α is the Fröhlich coupling. The model leaves out short-range forces, which can trap a carrier whatever its α.", "The remaining notes are on the crystal's structure and ground state.", "r²SCAN+rVV10 puts Cu's and Ag's filled d levels too high, so such a compound's gap is typically 0.6 to 1.1 eV too narrow, and can close."], "caution": "Some of these results are doubtful; see the notes after them.", "values": {"electron_frohlich_coupling": 1.6, "electron_polaron_binding_meV": 36, "electron_polaron_mass_m_e": 0.86, "hole_frohlich_coupling": 1.95, "hole_polaron_binding_meV": 44, "hole_polaron_mass_m_e": 1.5, "mean_longitudinal_polar_phonon_meV": 22}, "structure": {"cell": {"a": 11.218, "b": 4.275, "c": 13.792}, "sites": [["Ba", "4c", 0.2188, 0.25, 0.005], ["La", "4c", 0.4873, 0.25, 0.7655], ["Cu", "4c", 0.2623, 0.25, 0.2831], ["Se", "4c", 0.0965, 0.25, 0.399], ["Se", "4c", 0.2435, 0.25, 0.6821], ["Se", "4c", 0.4467, 0.25, 0.3795]], "relaxed_in": "r²SCAN+rVV10", "starting_structure": "a calculated one from the Materials Project"}, "ground_state": {"method": "r²SCAN+rVV10", "program": "dft", "energy_above_hull_meV_per_atom": 0, "magnetic_order": "none"}, "notes_on_the_results": {"notes": ["ε∞ is 6.60 and ε₀ is 13.7, and 1/ε∞ − 1/ε₀, as a mean over directions, is 0.0784. The longitudinal polar modes that screen most lie between 14 and 26 meV.", "Electrons, at Γ: the conductivity mass is 0.63, and α uses ⟨√m⟩² = 0.66. Summed over the polar modes, α is 1.60, and with a mean phonon of 22 meV the length √(ħ/2mω) is 16.1 Å. The polaron is bound by 36.3 meV, and its mass is 0.86.", "Holes, at Γ: the conductivity mass is 1.0, and α uses ⟨√m⟩² = 0.99, over 2 bands. Summed over the polar modes, α is 1.95, and with a mean phonon of 22 meV the length √(ħ/2mω) is 13.2 Å. The polaron is bound by 44.5 meV, and its mass is 1.5. With the band's anisotropy, the coupling is taken to add to the polaron's mass as α = 2.15 would in a round band. The bands' mixing, which is left out, would make the polaron heavier. By direction and band, the masses run from about 0.34 to 2.1 or more, so one mass stands for them only roughly.", "With so narrow a calculated gap, ε∞ and a light band's mass can be far off, and the polarons' values with them.", "The remaining notes are on the crystal's structure and ground state.", "An estimate puts this formula's other structure higher. It rests on a stored DFT result in the DFT code's r²SCAN, shifted by a fit to the scale of the DFT code's r²SCAN+rVV10. Only the shift depends on a structure that a learned potential relaxed."]}, "run_times": {"this_property": ["r²SCAN+rVV10 finite-difference Γ-point phonons with their ground state (24 atoms, 40 k-points): 9.0 min on 16 vCPUs (AMD EPYC).", "r²SCAN DFPT permittivity and Born charges with their ground state (24 atoms, 40 k-points, further k-points of its own for the field's response): 3.4 min on 16 vCPUs (AMD EPYC).", "r²SCAN+rVV10 single point with band energies (24 atoms, 20 k-points, bands at 56 k-points): 38 s on 16 vCPUs (AMD EPYC).", "Together these used 3.5 vCPU-hours."]}}